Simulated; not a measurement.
{"formula": "TbWB4", "space_group": "Pbam", "property": "Bader charges", "method": {"name": "r²SCAN, with Bader's analysis of the density", "program": "our DFT code", "known_error": "In our tests on ten compounds of lanthanides with 4f in the core, our DFT code's charge on the lanthanide was 0.03 to 0.08 e higher than VASP's, and no other element's differed by more."}, "notes": ["Sites are numbered by element in the order of the structure's list, and are given only where an element's atoms differ by 0.05 e or more.", "A Bader charge is not an oxidation state: in a salt it's usually smaller, and in an alloy it also counts how the atoms share the space.", "Our own script averages the atoms' charges, and gives any maximum of the density on a bond between two like atoms of a non-metal or metalloid to those atoms.", "The values leave out spin–orbit coupling.", "The remaining notes are on the crystal's structure and ground state.", "Tb is calculated as trivalent, with its 4f electrons held in the core, so their moment and levels are left out. Its PAW file is pslibrary's, regenerated with an added f projector that was set by agreement with VASP.", "In an intermetallic compound, boride, carbide or silicide of a transition metal, the gap in r²SCAN can be too wide as well as too narrow.", "The ground state's values with spin–orbit coupling are our DFT code's without it, plus the changes that VASP finds in r²SCAN, since our DFT code can't add it with our PAW files that hold 4f electrons in the core."], "structure": {"cell": {"a": 6.034, "b": 11.665, "c": 3.627}, "sites": [["Tb", "4g", 0.127, 0.1495, 0], ["W", "4g", 0.1296, 0.4161, 0], ["B", "4h", 0.0242, 0.6928, 0.5], ["B", "4h", 0.1135, 0.5471, 0.5], ["B", "4h", 0.1344, 0.968, 0.5], ["B", "4h", 0.2144, 0.814, 0.5]], "relaxed_in": "r²SCAN", "starting_structure": "a calculated one from the Materials Project"}, "values": {"mean_charges_e": {"Tb": 1.65, "W": 0.81, "B": -0.61}, "charges_of_unlike_sites_e": {"B1": -0.59, "B2": -0.66, "B3": -0.57, "B4": -0.64}, "mean_basin_volumes_Å3": {"Tb": 14.1, "W": 13.7, "B": 9.0}}, "ground_state": {"method": "r²SCAN", "program": "our DFT code", "energy_above_hull_meV_per_atom": 0, "magnetic_order_without_4f_moments": "none"}, "run_times": {"this_property": ["Our DFT code, r²SCAN single point with Bader charges (24 atoms, 162 k-points): 23 s on 16 vCPUs (AMD EPYC)."]}}